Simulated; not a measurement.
{"formula": "CrSeI", "space_group": "Cmcm", "property": "effective masses", "method": {"name": "r²SCAN+rVV10 without spin–orbit coupling or phonons, as the bare bands' conductivity masses, averaged over each edge's carriers at 300 K", "program": "The DFT code and BoltzTraP2 26.3.1", "known_error": "We have no test on magnets, whose masses depend strongly on the functional."}, "notes": ["The layers lie in the ac plane.", "A carrier's mass is the harmonic mean over directions.", "The distance to the next band is the least at one k-point, among the states within 0.1 eV of the edge.", "A density-of-states mass is that of one band with both spins which would hold as many carriers.", "Spin–orbit coupling on its heavy atoms can change the masses markedly.", "The moments are held in their order, which a real crystal may have lost at 300 K. Another order, even of nearly the same energy, can halve or double a heavy mass.", "Coordinates of k are in the reciprocal axes of the conventional cell.", "The remaining notes are on the crystal's structure and ground state.", "The ground state's two gaps alone don't show whether spin–orbit coupling has inverted the bands.", "Without a U, the gap in r²SCAN+rVV10 of a compound with moments on an open d shell can be several times too narrow.", "With spin–orbit coupling a gap in r²SCAN+rVV10 is usually too narrow, unless the bands are inverted, so it needn't be nearer the real one than the gap without.", "r²SCAN+rVV10 can choose the wrong magnetic order, or give one to a crystal that really has none."], "caution": "Some of these results are doubtful; see the notes after them.", "values": {"electron_mass_mₑ": 0.72, "electron_masses_by_direction_mₑ": {"along c": 0.25, "along a": 5.3, "along b": 15}, "electron_mass_within_layers_mₑ": 0.49, "electron_density_of_states_mass_mₑ": 2.1, "effective_density_of_conduction_states_at_300_K_per_cm3": 7.7e+19, "conduction_bottom_at": "near k = (0.43, 1, 0)", "distance_to_the_next_conduction_band_of_its_spin_eV": 0.0, "distance_to_the_conduction_bottom_of_the_other_spin_eV": 1.49, "hole_mass_mₑ": 0.37, "hole_masses_by_direction_mₑ": {"along c": 0.14, "along a": 1.1, "along b": 2.5}, "hole_mass_within_layers_mₑ": 0.26, "hole_density_of_states_mass_mₑ": 0.98, "effective_density_of_valence_states_at_300_K_per_cm3": 2.4e+19, "valence_top_at": "Γ", "distance_to_the_next_valence_band_of_its_spin_eV": 0.0, "distance_to_the_valence_top_of_the_other_spin_eV": 0.07}, "structure": {"cell": {"a": 3.763, "b": 18.777, "c": 4.991}, "sites": [["Cr", "4c", 0, 0.1934, 0.25], ["Se", "4c", 0, 0.7833, 0.25], ["I", "4c", 0, 0.5891, 0.25]], "relaxed_in": "r²SCAN+rVV10", "starting_structure": "a calculated one from the Alexandria database"}, "ground_state": {"method": "r²SCAN+rVV10", "program": "dft", "energy_above_hull_meV_per_atom": 21, "magnetic_order": "ferromagnetic", "kind_of_order_is_decided_in_this_method": false}, "notes_on_the_results": {"notes": ["HSE06 puts the valence top at zone-boundary point k = (0, 1, 0), so the holes' masses may differ from these.", "The gap of these bands, 0.46 eV, is well under HSE06's, 0.92, but HSE06 can overstate the gaps of such compounds, so either may be the nearer.", "The real crystal may be a metal, without these band edges.", "The remaining notes are on the crystal's structure and ground state.", "Another structure of this formula, one from Alexandria in space group Pmmn, lies 16 meV per atom below the crystal.", "The magnetic order is undecided, since the lowest states are too close to rank with confidence.", "The gap depends on the order: in r²SCAN+rVV10 and on the same k-points, another state, with opposed spins and no net moment, has a gap that is 0.07 eV wider."]}, "run_times": {"this_property": ["r²SCAN+rVV10 single point with band energies, 6 runs (6 atoms, 200 k-points, spin-polarised): from 14 s (bands at 68 k-points) to 49 s (bands at 320 k-points) on 16 vCPUs (Intel Xeon), summing to 3.1 min.", "r²SCAN+rVV10 single point with band energies (6 atoms, 200 k-points, bands at 1 k-point, spin-polarised): 21 s on 4 vCPUs (Intel Xeon).", "BoltzTraP2, band interpolation and Boltzmann transport (6 atoms, 7 bands, 744 irreducible k-points): 43 s on 4 vCPUs (AMD EPYC).", "Together these used 54 vCPU-minutes."]}}